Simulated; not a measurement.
{"formula": "PtSn3S8", "space_group": "R-3m", "property": "electric field gradients and quadrupole couplings", "method": {"name": "r²SCAN+rVV10", "program": "dft", "known_error": "In our tests on 74 crystals, 83 quadrupole couplings of various elements lay typically 10% from the measured ones, and within 25% four times in five, though small ones can be far off."}, "notes": ["The gradients are for atoms at rest. Vzz is the tensor's principal value of largest size. A coupling is the size of eQVzz/h, for the isotope's tabulated quadrupole moment Q (Stone, IAEA, INDC(NDS)-0833, 2021). A site's number counts its element's sites in the structure's order.", "Spin–orbit coupling is left out, which can move the gradients at and beside Pt and Sn. In our tests it moved some heavy elements' by next to nothing, and Bi's in Bi₂Se₃ by over half.", "The remaining notes are on the crystal's structure and ground state.", "The gap in r²SCAN+rVV10 is typically 20 to 30% too narrow, by our tests."], "caution": "Some of these results are doubtful; see the notes after them.", "values": {"sites": {"Pt": {"Vzz_1e21_V_per_m2": null}, "Sn": {"Vzz_1e21_V_per_m2": 4.4, "asymmetry": 0.42}, "S1": {"Vzz_1e21_V_per_m2": -3.97, "asymmetry": 0.0, "Vzz_axis": "along c", "isotope": "33S", "quadrupole_coupling_size_MHz": 6.66, "highest_NQR_line_MHz": 3.33}, "S2": {"Vzz_1e21_V_per_m2": 8.41, "asymmetry": 0.8, "Vzz_axis": "at 16° to its shortest bond (to Pt)", "isotope": "33S", "quadrupole_coupling_size_MHz": 14.1, "highest_NQR_line_MHz": 7.78}}}, "structure": {"cell": {"a": 7.252, "c": 17.768}, "sites": [["Pt", "3a", 0, 0, 0], ["Sn", "9e", 0.5, 0, 0], ["S", "6c", 0, 0, 0.2502], ["S", "18h", 0.1565, 0.8435, 0.0778]], "relaxed_in": "r²SCAN+rVV10", "starting_structure": "a calculated one from the Alexandria database"}, "ground_state": {"method": "r²SCAN+rVV10", "program": "dft", "energy_above_hull_meV_per_atom": 15, "magnetic_order": "none"}, "notes_on_the_results": {"notes": ["In 10²¹ V/m², Vzz comes out as −0.27 (asymmetry 0.00) at Pt. That isn't given as a value, since it's what is left of large parts that cancel, on which our codes have disagreed.", "By Löwdin's projections, S1's p orbital along the axis of Vzz holds 1.62 electrons, and the two across it 1.48 each on average; S2's p orbital along the axis of Vzz holds 1.40 electrons, and the two across it 1.55 each on average. These counts move charge from anions to cations, so they compare only between sites with like neighbours, and to about 0.03 electron. In our tests an imbalance of under 0.2 electron followed the gradient poorly.", "Where the asymmetry is near 1, Vzz's sign and axis say little."]}, "run_times": {"this_property": ["r²SCAN+rVV10 single point with electric field gradients (12 atoms, 5×5×5 k-mesh): 9 s on 4 vCPUs (AMD EPYC).", "r²SCAN+rVV10 single point (12 atoms, 5×5×5 k-mesh): 22 s on 4 vCPUs (AMD EPYC).", "Together these used 2.1 vCPU-minutes."]}}